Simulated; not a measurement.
{"formula": "La2Ag2As3", "space_group": "C2/m", "property": "relaxed structure and formation energy", "method": {"name": "r²SCAN", "program": "dft", "known_error": "On compounds other than oxides and halides in our tests, it missed measured formation enthalpies by 0.06 eV per atom and volumes by 1.6% on average. Its competing phases and elements may have used any of our builds. Put on one zero, their energies agreed within 0.13 meV per atom in nine of ten, but about one magnetic run in fifty ended in another state."}, "notes": ["A learned potential took the relaxation's first steps, and DFT finished it. No distortion of lower symmetry was looked for, except any that an order of spins or orbitals brings, so the crystal may be unstable against one.", "The hull is built from a list of measured and predicted phases of these elements, in the same method. Most of those were relaxed by a learned potential and then loosely by DFT, which in a few left the potential's cell as it was.", "In our tests the cohesive energies of 22 transition metals missed by 0.4 eV per atom on average, and a compound carries its elements' errors in proportion.", "A label such as La1 counts that element's sites, in the structure's order.", "The formation energy is relative to double hcp La, fcc Ag and black As (not its usual form).", "Our list of phases has no other structure of this formula, so none was compared."], "caution": "Some of these results are doubtful; see the notes after them.", "structure": {"cell": {"a": 15.846, "b": 4.376, "c": 12.137, "beta": 125.87}, "sites": [["La", "4i", 0.1055, 0, 0.44], ["La", "4i", 0.2394, 0, 0.8383], ["Ag", "4i", 0.0857, 0, 0.1521], ["Ag", "4i", 0.4529, 0, 0.1801], ["As", "4i", 0.1273, 0, 0.9706], ["As", "4i", 0.3347, 0, 0.678], ["As", "4i", 0.4214, 0, 0.3811]], "relaxed_in": "r²SCAN", "before_relaxation": {"source": "a calculated one from the Alexandria database", "space_group": "C2/m", "cell": {"a": 15.843, "b": 4.397, "c": 12.173, "beta": 125.94}, "sites": [["La", "4i", 0.1044, 0, 0.4395], ["La", "4i", 0.2393, 0, 0.8382], ["Ag", "4i", 0.0878, 0, 0.1547], ["Ag", "4i", 0.4516, 0, 0.1818], ["As", "4i", 0.1277, 0, 0.9708], ["As", "4i", 0.334, 0, 0.6763], ["As", "4i", 0.4188, 0, 0.3808]]}}, "values": {"formation_energy_eV_per_atom": -1.02, "energy_above_hull_meV_per_atom": 54, "cohesive_energy_eV_per_atom": 4.19, "band_gap_eV": 0.19, "gap_is_direct": false, "least_direct_gap_eV": 0.31, "density_g_per_cm3": 7.0, "volume_Å3_per_atom": 24.36, "magnetic_order": "none", "dimensions_of_bonding": 3, "is_polar": false, "nearest_neighbours_Å": {"As–As": 2.47, "Ag–As": 2.64, "La–As": 2.98}, "neighbours": {"La1": "7 As at 3.04 to 3.37 Å, 3 Ag (1 at 3.32 and 2 at 3.41 Å) and 1 La at 3.98 Å [1 more As at 4.11 Å]", "La2": "6 As at 2.98 to 3.23 Å, 5 Ag (2 at 3.48, 1 at 3.49 and 2 at 3.65 Å) and 1 La at 3.98 Å [LaAs₆ octahedron, angles 85 to 96°]", "Ag1": "4 As (1 at 2.64, 2 at 2.75 and 1 at 2.78 Å), 3 Ag (1 at 3.04 and 2 at 3.19 Å) and 3 La (1 at 3.32 and 2 at 3.48 Å) [AgAs₄ tetrahedron, angles 105 to 113°]", "Ag2": "4 As (2 at 2.65, 1 at 2.74 and 1 at 2.76 Å), 2 Ag at 3.19 Å and 5 La (2 at 3.41, 1 at 3.49 and 2 at 3.65 Å) [AgAs₄ tetrahedron, angles 104 to 111°]", "As1": "4 Ag (1 at 2.64, 2 at 2.65 and 1 at 2.78 Å) and 3 La (2 at 2.98 and 1 at 3.01 Å)", "As2": "3 Ag (1 at 2.74 and 2 at 2.75 Å) and 4 La (1 at 3.04, 2 at 3.05 and 1 at 3.08 Å)", "As3": "1 As at 2.47 Å, 1 Ag at 2.76 Å (As–As–Ag 117°) and 6 La (2 at 3.23, 2 at 3.28 and 2 at 3.37 Å)"}, "lowest_mixture_of_other_formulas": [{"formula": "LaAgAs2", "space_group": "Pbcm", "share_of_atoms": 0.571, "formation_energy_eV_per_atom": -0.96, "structure_is_from": "the Materials Project"}, {"formula": "LaAs", "space_group": "Fm-3m", "share_of_atoms": 0.286, "formation_energy_eV_per_atom": -1.838, "structure_is_from": "the Materials Project"}, {"formula": "Ag", "share_of_atoms": 0.143}], "energy_above_that_mixture_meV_per_atom": 54}, "notes_on_the_results": {"notes": ["With a gap as narrow as this crystal's, r²SCAN can put the wrong valley lowest, as it does in Ge.", "Through its 7 As, La1 shares faces with 4 La, edges with 5 La and 3 Ag, and corners with 6 La and 7 Ag. Through its 6 As, La2 shares a face with 1 La, edges with 5 La and 5 Ag, and corners with 6 La (La–As–La 131 to 141°) and 7 Ag. Through its 4 As, Ag1 shares edges with 3 La and 3 Ag, and corners with 8 La and 4 Ag (Ag–As–Ag 105 to 109°). Through its 4 As, Ag2 shares edges with 5 La and 2 Ag, and corners with 6 La and 4 Ag (Ag–As–Ag 109 to 111°).", "No moments survive from a start with parallel spins.", "The band gap is indirect, from a point near k = (0.43, 0, 0.1) to the zone-boundary point k = (1, 0, 0). At their nearest, the two edges' k-points lie 0.24 Å⁻¹ apart. The least direct gap lies at the zone-boundary point k = (1, 0, 0). Here k is in the reciprocal axes of the conventional cell.", "In r²SCAN, a gap as narrow as this crystal's is often half the real one, or less."]}, "run_times": {"relaxation_and_ground_state": ["The learned potential PET-MAD, first guess at the structure, which DFT may not use (14 atoms): 22 s on 4 vCPUs (AMD EPYC).", "r²SCAN single point, 3 runs (14 atoms): from 16 s (40 k-points, light settings) to 44 s (36 k-points, spin-polarised) on 4 vCPUs (Intel Xeon), summing to 87 s.", "r²SCAN single point, 2 runs (14 atoms): 9 s (160 k-points) and 9 s (120 k-points) on 16 vCPUs (AMD EPYC).", "r²SCAN relaxation (14 atoms, 81 k-points, 6 steps): 14 s on 16 vCPUs (Intel Xeon).", "r²SCAN single point with band energies, 3 runs (14 atoms, 81 k-points): from 8 s (bands at 30 k-points) to 21 s (bands at 44 k-points) on 16 vCPUs, summing to 49 s.", "r²SCAN single point with band energies (14 atoms, 81 k-points, bands at 6 k-points): 32 s on 4 vCPUs (Intel Xeon).", "Together these used 31 vCPU-minutes."]}}